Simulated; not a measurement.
{"formula": "Na3AsSe3", "space_group": "P2_13", "property": "refractive index and optical absorption", "method": {"name": "r²SCAN+rVV10 by independent particles, moved to HSE06's gap, without excitons, local fields, phonons or spin–orbit coupling", "program": "dft", "known_error": "In our tests on 54 crystals with direct gaps over 1.2 eV, it missed the refractive index measured below the gap by 3% on average, while Abbe numbers were about a quarter too high, and absorption near the edge was often only half the measured."}, "notes": ["The onsets share the error of HSE06's gap. In our tests on 150 semiconductors to which it gave 1 to 4 eV, HSE06 missed the measured gap by 0.3 eV on average, and was up to about 1 eV too narrow in ionic ones.", "Coordinates of k are in the reciprocal axes of the conventional cell.", "The remaining notes are on the crystal's structure and ground state.", "The gap in r²SCAN+rVV10 is typically 20 to 30% too narrow, by our tests."], "caution": "Some of these results are doubtful; see the notes after them.", "structure": {"cell": {"a": 8.814}, "sites": [["Na", "4a", 0.0829, 0.0829, 0.0829], ["Na", "4a", 0.3142, 0.3142, 0.3142], ["Na", "4a", 0.8231, 0.8231, 0.8231], ["As", "4a", 0.5294, 0.5294, 0.5294], ["Se", "12b", -0.0006, 0.2294, 0.3884]], "relaxed_in": "r²SCAN+rVV10", "starting_structure": "a calculated one from the Materials Project"}, "values": {"refractive_index_at_long_wavelengths": 2.33, "electronic_permittivity": 5.44, "refractive_index_at_589_nm": 2.55, "abbe_number": 6.2, "onset_of_direct_absorption_at_1_per_μm_eV": 2.89, "onset_above_band_gap_eV": 0.05, "onset_of_direct_absorption_at_10_per_μm_eV": 2.9, "direct_absorption_at_589_nm_per_μm": 0, "efficiency_of_an_ideal_solar_cell_0.5_μm_thick_by_direct_absorption_percent": 5.9}, "ground_state": {"method": "r²SCAN+rVV10", "program": "dft", "energy_above_hull_meV_per_atom": 0, "magnetic_order": "none"}, "notes_on_the_results": {"notes": ["Every transition is moved up by 0.51 eV, which makes the least direct gap 2.89 eV, as in HSE06. The band gap in HSE06 is 2.83 eV, and without phonons nothing is absorbed between the two.", "The transition across r²SCAN+rVV10's least direct gap, at a point near k = (0.4, 0, 0.27), is weak: its Kane energy 2|p|²/m is 0.37 eV, as a mean over polarisations. That is summed over the 2 transitions within about 0.03 eV of the lowest. The first transition at that point whose mean Kane energy is 1 eV or more lies 0.69 eV higher. But absorption is strong just above that gap, so the transition across the least direct gap doesn't describe the edge.", "Up to 10 eV, the mean ε₂, smoothed by 0.1 eV, has peaks of 6.0 at 3.9 eV, 4.8 at 5.1 eV, 7.4 at 7.0 eV and 8.0 at 7.6 eV.", "Sunlight (AM1.5G) offers 2.9 mA/cm² above the band gap of 2.83 eV, of which a film 500 nm thick on a mirror, with no reflection at its front, absorbs 2.5 by direct transitions. With only the radiative loss of a perfect absorber with that gap, a film's efficiency would be 5.9%.", "Spin–orbit coupling, which is left out, narrows the band gap by 0.07 eV, and may move the onsets by as much."]}, "run_times": {"this_property": ["HSE06 single point with band energies (28 atoms, 3×3×3 k-mesh, bands at 7 k-points): 83 s on 32 vCPUs (AMD EPYC).", "r²SCAN+rVV10 single point with independent-particle optics (28 atoms, 32 k-points, 305 bands, k·p interpolation between the k-points): 99 s on 4 vCPUs (AMD EPYC).", "r²SCAN+rVV10 single point with independent-particle optics (28 atoms, 32 k-points, 1 k-point for the optics, 48 empty bands): 76 s on 4 vCPUs (AMD EPYC).", "Together these used 56 vCPU-minutes."]}}